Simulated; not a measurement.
{"formula": "CsY(SeO3)2", "space_group": "Pa-3", "property": "lattice thermal conductivity", "of": {"temperature_K": 300}, "method": {"name": "the phonons' Boltzmann equation with three-phonon, four-phonon and isotope scattering, and wave-like tunnelling between branches, on forces from r²SCAN", "program": "The DFT code, phono3py 4.13 and FourPhonon 1.3, with our own scripts for the force constants", "known_error": "In our test of r²SCAN near 300 K on 7 crystals with such strongly damped phonons, it was typically a factor of 1.4 from the measured value, and mostly too low."}, "notes": ["The conductivity is a mean over directions, for the perfect lattice as it is at 0 K, whether or not that survives to this temperature.", "The force constants were fitted to the forces in 36 randomly displaced supercells, with Born charges found by perturbation theory with r²SCAN.", "The strongest bonds set the cubic forces' share, which says little of a loosely held atom.", "The carriers' medians are weighted by the heat that each mode carries, and that of the free path needn't be the product of the other two. These medians follow whichever modes still carry the heat, so more scattering can raise them.", "Branches are counted from the lowest at each wavevector.", "The phonons' mesh has 125 wavevectors, and a listed mode's share of the heat is that of all its equivalent wavevectors together. The modes nearest Γ also stand for the longer waves that the mesh misses, so their shares, and those of the lowest frequencies, depend on the mesh. The four-phonon rates are sampled at random, so the lifetime and share of a mode that is scattered mostly that way can be far off.", "Tunnelling between branches is in the conductivity, and is left out of the shares of the heat and of the medians.", "Wavevectors q are in the reciprocal axes of the conventional cell.", "The remaining notes are on the crystal's structure and ground state.", "The gap in r²SCAN is typically 20 to 30% too narrow, by our tests."], "caution": "Some of these results are doubtful; see the notes after them.", "structure": {"cell": {"a": 8.857}, "sites": [["Cs", "4a", 0, 0, 0], ["Y", "4b", 0.5, 0.5, 0.5], ["Se", "8c", 0.2379, 0.2379, 0.2379], ["O", "24d", 0.0821, 0.1796, 0.6614]], "relaxed_in": "r²SCAN", "starting_structure": "a measured one from the Crystallography Open Database"}, "values": {"conductivity_W_per_m_K": 0.95, "isotopically_pure_conductivity_W_per_m_K": 0.95, "conductivity_in_100_nm_grains_W_per_m_K": 0.82, "frequency_below_which_heat_is_carried_in_100_nm_grains_cm-1": {"50%": 37, "90%": 162}, "percent_of_heat_by_the_lowest_three_branches_in_100_nm_grains": 74, "lattice_thermal_diffusivity_mm2_per_s": 0.5, "isochoric_heat_capacity_MJ_per_m3_K": 1.9, "heat_carriers": {"median_free_path_nm": 18, "median_speed_km_per_s": 2.1, "median_lifetime_ps": 8.6, "percent_of_heat_capacity_that_carries_half_the_heat": 0.48}, "frequency_below_which_heat_is_carried_cm-1": {"50%": 30, "90%": 139}, "percent_of_heat_by_frequency_cm-1": {"0 to 25": 27, "25 to 50": 52, "50 to 75": 5, "75 to 100": 3, "100 to 125": 1, "125 to 150": 2, "150 to 175": 2, "175 to 200": 1, "200 to 225": 1, "over 225": 4}, "percent_of_heat_by_branch": {"1": 31, "2": 29, "3": 19, "4": 0, "5": 0, "6": 0, "7 to 120": 20}, "modes_that_carry_the_most_heat": [{"branch": 3, "at": "q = (1/5, 0, 0)", "equivalent_wavevectors": 6, "frequency_cm-1": 29, "speed_km_per_s": 3.5, "lifetime_ps": 10, "percent_of_heat": 9.8}, {"branch": 2, "at": "q = (1/5, 0, 0)", "equivalent_wavevectors": 6, "frequency_cm-1": 20, "speed_km_per_s": 2.5, "lifetime_ps": 18, "percent_of_heat": 9.4}, {"branch": 1, "at": "q = (1/5, 0, 0)", "equivalent_wavevectors": 6, "frequency_cm-1": 20, "speed_km_per_s": 2.5, "lifetime_ps": 20, "percent_of_heat": 9.2}, {"branch": 1, "at": "q = (1/5, 1/5, 0)", "equivalent_wavevectors": 12, "frequency_cm-1": 24, "speed_km_per_s": 2.1, "lifetime_ps": 14, "percent_of_heat": 8.3}, {"branch": 3, "at": "q = (1/5, 1/5, 0)", "equivalent_wavevectors": 12, "frequency_cm-1": 40, "speed_km_per_s": 3.0, "lifetime_ps": 6.0, "percent_of_heat": 7.0}, {"branch": 2, "at": "q = (1/5, 1/5, 0)", "equivalent_wavevectors": 12, "frequency_cm-1": 27, "speed_km_per_s": 2.2, "lifetime_ps": 11, "percent_of_heat": 6.9}, {"branch": 2, "at": "q = (1/5, 1/5, 1/5)", "equivalent_wavevectors": 8, "frequency_cm-1": 30, "speed_km_per_s": 2.0, "lifetime_ps": 11, "percent_of_heat": 3.6}, {"branch": 1, "at": "q = (1/5, 1/5, 1/5)", "equivalent_wavevectors": 8, "frequency_cm-1": 30, "speed_km_per_s": 2.0, "lifetime_ps": 11, "percent_of_heat": 3.6}], "heat_capacity_weighted_anharmonic_linewidth_percent_of_frequency": 4.4, "that_linewidth_without_four_phonon_scattering_percent": 2.9, "cubic_forces_at_classical_thermal_displacements_percent_of_harmonic": 17, "four_phonon_percent_of_heat_carrying_phonons_scattering": 19, "tunnelling_percent_of_conductivity": 29}, "ground_state": {"method": "r²SCAN", "program": "dft", "energy_above_hull_meV_per_atom": 0, "magnetic_order": "none"}, "notes_on_the_results": {"notes": ["The conductivity would be 19% higher without four-phonon scattering, and unchanged in the relaxation-time approximation.", "Our own correction for the longest sound waves, which phono3py's mesh samples poorly, gives 15% of the conductivity.", "The grains' walls are taken to scatter every phonon. The conductivity in grains includes 0.28 W/(m K) of tunnelling, which was calculated again with the walls' scattering added to the modes' widths.", "Tunnelling isn't calculated again for the mean values without four-phonon scattering and with one isotope of each element, but is held at 0.28 W/(m K).", "By the fitted force constants, the lowest optical mode at Γ is 48 cm⁻¹, with 90% of its kinetic energy on Cs; and the lowest mode of the waves that double the cell, at X, is 41 cm⁻¹, moving the atoms mostly across the wavevector, with 60% of its kinetic energy on Cs, 16% on Se, 13% on O and 11% on Y. A mode can be low because its atoms are heavy, so these shares needn't show which atom is held most loosely.", "At 300 K its phonons are strongly damped. Heat then also shifts their frequencies, which is left out, and can change the value by a third or more.", "A separate calculation of its harmonic spectrum, by frozen waves, found no imaginary mode at its own wavevectors."]}, "run_times": {"this_property": ["Drawing of randomly displaced supercells: 3 s on 4 vCPUs (Intel Xeon).", "r²SCAN single point, 38 runs: from 24 s (120 atoms, 2 k-points) to 7.4 min (200 atoms, 2 k-points) on 4 vCPUs, summing to 48 min.", "r²SCAN single point (200 atoms, 4 k-points): 60 s on 16 vCPUs (AMD EPYC).", "r²SCAN single point (200 atoms, 4 k-points): 4 s on one H100 GPU.", "r²SCAN DFPT permittivity and Born charges with their ground state (40 atoms, 3×3×3 k-mesh, further k-points of its own for the field's response): 49 s on 4 vCPUs (AMD EPYC 9R45).", "phono3py and FourPhonon, phonon Boltzmann transport with three-phonon scattering and randomly sampled four-phonon processes, after a fit of force constants to given forces (40 atoms, 125 three-phonon q-points): 3.9 min on 16 vCPUs (AMD EPYC).", "Together these used 4.6 vCPU-hours and 4 s of an H100."]}}